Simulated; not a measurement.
{"material": "amorphous SiO₂/largely crystalline HfO₂ with an oxide layer of 50% Li and 50% Sc", "family": "dipole layers between amorphous silica and largely crystalline hafnia", "design": {"dopant": "Sc", "codopant": "Li", "share": 50}, "added_cations_1e14_per_cm2": {"Li": 3.63, "Sc": 3.63}, "method": "Learned potentials made this structure. NEP89 quenched the two films, and PET-MAD relaxed them, and then, with every mass set to 25 u, melted the middle of the stack at 5000 K, held it at 3200 K for 4.5 ps, cooled it to 1400 K in 9 ps and then to 100 K, and relaxed it. r²SCAN at 500 eV (PAW, Γ point, dipole correction) then relaxed it for up to 12 steps, towards 0.12 eV/Å. Atoms tagged 0 stayed where the potentials put them, and those tagged 2 moved as one body. The undoped stacks' and crystalline oxides' values were calculated beforehand in the DFT code, with the same PAW files. A threshold shift is the vacuum step of a blank, which is the same stack with a layer of HfO₂, less this stack's.", "check_against_measurements": "This method missed its check: for six elements, differences between mean shifts were 0.32 V off, where 0.25 was allowed and predicting no change gives 0.44. That supports a large change's direction, and not its size. The other quantities are unchecked. No measured shift was compared for Li. Measured with Sc alone, in other stacks: −0.05 V for a whole film of its oxide, with fixed charge taken out (Adachi et al., ECS Transactions 11(4), 157, 2007).", "limits": "There is no silicon channel, gate metal or fixed charge, and the layer was put at the interface by hand. The potentials have no explicit long-range electrostatics. PET-MAD's energies favour large dipoles more than r²SCAN's do, so it probably exaggerates differences between layers. The slab's free faces can set its gap. The melt's height is fixed by an assumed volume for each oxide, which the added thickness mostly repeats.", "note": "This is one small glass. Its step scatters from glass to glass by 0.6 to 1.2 V, depending on the layer, so only the mean of many is a prediction. A state's shares are as the DFT code divides it among the atoms, and another division would give other shares.", "zero_of_the_shifts": "The blank only adds HfO₂ to HfO₂, which should shift nothing, yet its vacuum step lies 0.26 ± 0.05 V from that of the stack with no layer, for an unknown cause. So the zero of these shifts is unsure by about that much, and those from the blank were mostly more negative than the measured ones.", "threshold_shift_of_all_cells_V": {"mean": -0.654, "standard_error": 0.082, "cells": 128, "mean_from_the_stack_with_no_layer": -0.389}, "r2SCAN": {"vacuum_step_hafnia_less_silica_eV": -0.307, "slab_gap_eV": 3.806, "highest_filled_state_shares": {"O": 0.96, "Si": 0.0, "Hf": 0.04, "Sc": 0.0, "Li": 0.0}, "lowest_empty_state_shares": {"O": 0.33, "Si": 0.01, "Hf": 0.41, "Sc": 0.25, "Li": 0.0}, "threshold_shift_V": -1.599, "largest_force_left_eV_per_angstrom": 0.097, "dopants": {"Li": {"effective_coordination_number": 2.89, "oxygen_bond_angstrom": 1.897, "share_of_its_oxygens_on_Si": 1.0, "share_of_its_oxygens_on_Hf": 0.0}, "Sc": {"effective_coordination_number": 4.55, "oxygen_bond_angstrom": 2.057, "share_of_its_oxygens_on_Si": 0.63, "share_of_its_oxygens_on_Hf": 0.63}}, "Si_O_Si_bridges": 37, "oxygens_on_one_Si": 22, "O_O_bonds": 0}, "structure_from_the_learned_potentials": {"cell_angstrom": [10.5, 10.5, 28.0], "elements": "O O O O O Si O Si O O O O Si O Si O Si O Si O O O O Si O Si Si Si O Si O O O Si O Si Si O Si Si O O Si O O Si O Si O O O O O O O Si Si O O O O Si O O O O O O Si O O Si O Hf O O O O Hf Hf O O Hf O O Hf O O Hf O Hf O O O O O Hf O Hf O O O O O O O Hf O O O Hf Hf Hf O O Hf O Hf Hf O O O Hf Hf Hf O O O O O O Hf Hf Hf O O Hf O O O O O O Hf Sc O O Sc O O Sc Sc Li O Li O O Li O Li", "tags": "0001011101010110011000000001011011100000001011011100110001011111101111011222212112112211212122221211222212212112211212122211112221121112111112121111111111111111", "positions_angstrom": [[1.98, 3.914, 7.861], [7.871, 2.614, 7.979], [5.545, 5.747, 6.483], [4.842, 1.43, 14.228], [4.013, 0.08, 5.903], [7.877, 3.132, 14.657], [3.833, 6.26, 9.185], [1.418, 5.748, 11.408], [9.98, 6.447, 5.101], [3.668, 2.07, 17.199], [4.756, 4.007, 8.251], [3.102, 2.331, 12.491], [0.583, 4.335, 8.591], [7.122, 9.618, 9.782], [2.184, 1.006, 12.175], [0.914, 9.46, 8.841], [7.845, 2.907, 6.364], [1.799, 4.528, 12.35], [2.227, 10.25, 9.376], [8.814, 4.104, 5.843], [8.344, 1.584, 5.529], [6.611, 7.559, 8.16], [1.002, 4.284, 5.448], [5.262, 9.753, 6.519], [1.362, 9.98, 6.327], [8.335, 0.04, 6.051], [10.143, 5.045, 5.942], [6.069, 1.283, 13.205], [5.351, 8.254, 5.896], [3.681, 3.645, 17.176], [7.409, 1.583, 14.211], [2.798, 0.661, 8.155], [0.262, 6.526, 12.274], [7.839, 7.361, 13.757], [5.773, 2.442, 12.022], [9.176, 7.733, 5.74], [5.084, 4.227, 6.681], [10.095, 8.07, 7.037], [2.203, 3.553, 6.273], [0.196, 9.522, 7.392], [6.27, 3.27, 6.113], [4.989, 9.603, 8.106], [4.37, 3.303, 12.072], [9.394, 0.018, 7.306], [8.676, 1.444, 10.227], [4.673, 4.897, 9.597], [2.123, 1.965, 5.968], [3.644, 7.516, 10.224], [8.093, 8.8, 14.461], [5.997, 5.314, 10.4], [6.756, 10.362, 6.39], [8.835, 9.25, 5.122], [3.031, 8.956, 9.838], [2.98, 10.211, 12.682], [10.26, 2.956, 8.764], [2.582, 0.539, 6.555], [6.294, 7.138, 6.613], [1.841, 0.772, 10.582], [7.734, 7.048, 5.932], [5.198, 8.052, 10.407], [8.466, 4.086, 10.323], [0.158, 6.731, 13.897], [9.095, 6.412, 14.283], [2.661, 6.847, 11.323], [0.752, 1.267, 12.889], [10.331, 5.324, 7.544], [3.925, 3.89, 10.64], [0.898, 5.202, 9.95], [8.736, 2.813, 9.378], [4.503, 4.409, 13.278], [3.7, 4.014, 5.865], [5.997, 8.738, 9.116], [7.625, 4.713, 18.501], [1.776, 7.264, 21.371], [5.274, 0.581, 22.899], [0.026, 0.895, 21.072], [5.273, 3.388, 22.836], [1.791, 7.092, 19.321], [8.777, 2.014, 21.366], [2.658, 0.36, 17.539], [6.94, 8.984, 17.522], [1.774, 0.582, 22.894], [3.435, 5.976, 18.845], [6.334, 10.438, 12.44], [5.278, 8.642, 22.845], [5.277, 7.266, 21.375], [3.403, 6.934, 17.179], [7.22, 1.121, 17.238], [3.527, 9.93, 22.47], [9.17, 9.971, 18.744], [0.028, 9.932, 22.468], [4.832, 4.232, 18.197], [3.526, 0.896, 21.078], [8.776, 5.829, 22.896], [5.271, 5.828, 22.898], [7.03, 8.674, 20.893], [0.565, 4.598, 16.658], [0.026, 6.148, 21.076], [7.577, 10.152, 15.813], [5.232, 6.958, 19.218], [1.774, 5.828, 22.892], [3.526, 6.149, 21.076], [1.772, 3.389, 22.831], [7.025, 6.149, 21.083], [6.944, 3.599, 15.976], [3.519, 3.418, 20.881], [0.023, 4.678, 22.461], [4.159, 9.643, 17.863], [0.026, 8.669, 20.89], [6.149, 6.427, 16.66], [5.808, 5.068, 14.969], [3.522, 4.678, 22.462], [5.275, 2.014, 21.369], [9.618, 0.581, 16.097], [1.3, 1.25, 18.697], [7.027, 9.932, 22.474], [5.691, 1.606, 19.242], [1.775, 2.013, 21.363], [6.744, 2.983, 18.226], [1.779, 8.64, 22.84], [8.774, 3.39, 22.835], [0.021, 3.42, 20.878], [0.072, 8.111, 18.707], [3.785, 10.241, 14.472], [9.935, 1.288, 18.02], [8.386, 1.889, 19.236], [7.024, 3.423, 20.883], [7.026, 0.899, 21.085], [8.778, 8.641, 22.848], [5.662, 9.727, 15.379], [9.98, 3.244, 17.465], [7.024, 4.679, 22.467], [7.07, 6.511, 18.475], [4.975, 8.258, 16.709], [8.773, 7.291, 19.196], [8.781, 0.582, 22.896], [7.178, 0.031, 19.005], [1.508, 3.161, 15.463], [2.324, 4.44, 17.788], [6.365, 6.766, 14.16], [1.219, 9.199, 17.457], [3.534, 8.672, 20.889], [2.243, 0.417, 15.537], [8.777, 7.268, 21.376], [1.734, 7.776, 16.047], [3.984, 4.382, 15.731], [9.458, 3.148, 14.738], [2.529, 4.201, 14.093], [7.805, 7.213, 12.136], [7.245, 4.234, 13.602], [0.347, 1.631, 14.849], [7.492, 5.237, 11.578], [6.974, 0.69, 10.806], [1.138, 5.685, 14.811], [6.688, 8.79, 11.626], [3.55, 8.375, 15.208], [0.277, 6.593, 17.227], [10.163, 1.373, 11.33], [0.666, 8.144, 14.439], [8.569, 10.457, 9.133]]}, "structure_after_r2SCAN": {"cell_angstrom": [10.5, 10.5, 28.0], "elements": "O O O O O Si O Si O O O O Si O Si O Si O Si O O O O Si O Si Si Si O Si O O O Si O Si Si O Si Si O O Si O O Si O Si O O O O O O O Si Si O O O O Si O O O O O O Si O O Si O Hf O O O O Hf Hf O O Hf O O Hf O O Hf O Hf O O O O O Hf O Hf O O O O O O O Hf O O O Hf Hf Hf O O Hf O Hf Hf O O O Hf Hf Hf O O O O O O Hf Hf Hf O O Hf O O O O O O Hf Sc O O Sc O O Sc Sc Li O Li O O Li O Li", "tags": "0001011101010110011000000001011011100000001011011100110001011111101111011222212112112211212122221211222212212112211212122211112221121112111112121111111111111111", "positions_angstrom": [[1.98, 3.914, 7.861], [7.871, 2.614, 7.979], [5.545, 5.747, 6.483], [4.813, 1.184, 14.219], [4.013, 0.08, 5.903], [7.791, 2.914, 14.674], [3.795, 6.196, 9.214], [1.409, 5.719, 11.374], [9.98, 6.447, 5.101], [3.413, 1.687, 17.104], [4.756, 4.007, 8.251], [3.018, 2.212, 12.514], [0.583, 4.335, 8.591], [7.13, 9.582, 9.765], [2.114, 0.876, 12.201], [0.914, 9.46, 8.841], [7.845, 2.907, 6.364], [1.784, 4.447, 12.24], [2.24, 10.222, 9.368], [8.814, 4.104, 5.843], [8.344, 1.584, 5.529], [6.611, 7.559, 8.16], [1.002, 4.284, 5.448], [5.262, 9.753, 6.519], [1.362, 9.98, 6.327], [8.335, 0.04, 6.051], [10.143, 5.045, 5.942], [6.022, 1.09, 13.168], [5.351, 8.254, 5.896], [3.437, 3.268, 17.028], [7.411, 1.39, 14.12], [2.798, 0.661, 8.155], [0.21, 6.444, 12.209], [7.74, 7.112, 13.696], [5.673, 2.251, 11.991], [9.176, 7.733, 5.74], [5.084, 4.227, 6.681], [10.095, 8.07, 7.037], [2.203, 3.553, 6.273], [0.196, 9.522, 7.392], [6.27, 3.27, 6.113], [4.989, 9.603, 8.106], [4.294, 3.147, 12.02], [9.394, 0.018, 7.306], [8.67, 1.394, 10.2], [4.607, 4.818, 9.624], [2.123, 1.965, 5.968], [3.636, 7.473, 10.227], [8.02, 8.538, 14.385], [5.907, 5.209, 10.463], [6.756, 10.362, 6.39], [8.835, 9.25, 5.122], [3.032, 8.91, 9.802], [2.902, 10.084, 12.724], [10.26, 2.956, 8.764], [2.582, 0.539, 6.555], [6.294, 7.138, 6.613], [1.85, 0.706, 10.597], [7.734, 7.048, 5.932], [5.188, 8.013, 10.39], [8.441, 4.015, 10.338], [0.047, 6.536, 13.828], [8.992, 6.128, 14.161], [2.646, 6.832, 11.341], [0.671, 1.096, 12.915], [10.331, 5.324, 7.544], [3.865, 3.722, 10.581], [0.899, 5.234, 9.905], [8.743, 2.772, 9.37], [4.432, 4.269, 13.195], [3.7, 4.014, 5.865], [5.983, 8.722, 9.113], [7.413, 4.166, 18.41], [1.417, 6.67, 21.217], [4.915, -0.013, 22.744], [-0.333, 0.301, 20.918], [4.914, 2.794, 22.682], [1.429, 6.59, 19.159], [8.418, 1.42, 21.212], [2.5, -0.05, 17.62], [6.747, 8.585, 17.328], [1.415, -0.012, 22.739], [3.098, 5.585, 18.672], [6.35, 10.287, 12.367], [4.918, 8.047, 22.69], [4.918, 6.671, 21.221], [3.199, 6.615, 17.042], [6.815, 0.735, 17.106], [3.168, 9.336, 22.316], [8.885, 9.48, 18.561], [-0.331, 9.338, 22.314], [4.585, 3.802, 18.094], [3.166, 0.302, 20.924], [8.417, 5.235, 22.742], [4.912, 5.234, 22.744], [6.671, 8.079, 20.739], [0.214, 4.182, 16.444], [-0.333, 5.554, 20.922], [7.421, 9.823, 15.751], [4.916, 6.46, 19.1], [1.415, 5.234, 22.737], [3.166, 5.554, 20.922], [1.413, 2.794, 22.677], [6.666, 5.555, 20.929], [6.751, 3.284, 15.914], [3.16, 2.824, 20.727], [-0.336, 4.083, 22.306], [4.086, 9.29, 17.772], [-0.334, 8.074, 20.736], [5.924, 6.022, 16.583], [5.676, 4.767, 14.891], [3.163, 4.084, 22.308], [4.916, 1.42, 21.215], [9.432, 0.31, 16.135], [1.184, 0.816, 18.843], [6.668, 9.337, 22.32], [5.337, 1.081, 19.124], [1.416, 1.419, 21.208], [6.378, 2.518, 18.155], [1.42, 8.045, 22.686], [8.415, 2.796, 22.68], [-0.338, 2.825, 20.723], [-0.279, 7.66, 18.551], [3.652, 10.056, 14.532], [9.794, 0.841, 18.107], [8.075, 1.362, 19.089], [6.665, 2.828, 20.729], [6.667, 0.305, 20.93], [8.418, 8.046, 22.694], [5.517, 9.373, 15.229], [10.011, 2.746, 17.505], [6.665, 4.085, 22.313], [6.763, 5.928, 18.432], [4.811, 7.891, 16.561], [8.446, 6.769, 19.051], [8.422, -0.012, 22.741], [6.829, -0.436, 18.826], [1.377, 2.891, 15.3], [2.088, 4.103, 17.556], [6.287, 6.484, 14.098], [1.044, 8.843, 17.483], [3.175, 8.078, 20.734], [2.019, 0.112, 15.599], [8.418, 6.674, 21.222], [1.555, 7.471, 15.992], [3.856, 3.998, 15.613], [9.362, 3.043, 14.955], [2.41, 4.013, 14.004], [7.725, 7.046, 12.076], [7.204, 3.991, 13.579], [0.282, 1.272, 14.924], [7.418, 5.076, 11.611], [6.923, 0.65, 10.757], [1.038, 5.48, 14.695], [6.772, 8.677, 11.574], [3.35, 8.143, 15.122], [-0.034, 6.223, 17.039], [10.033, 1.272, 11.422], [0.466, 7.949, 14.432], [8.601, 10.389, 9.15]]}, "run_times": ["melt and quench of 2 cells with the learned potential PET-MAD, 64 runs (160 atoms): 2,253 to 5,041 s each on 4 vCPUs (AMD EPYC, Intel Xeon).", "r²SCAN relaxation, 128 runs (160 atoms): 98 to 742 s each on 16 vCPUs (AMD EPYC, Intel Xeon).", "HSE06 single point, 4 runs (160 atoms): 437 to 565 s each on 16 vCPUs (AMD EPYC)."]}